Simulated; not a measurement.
{"formula": "Rb2PbAs2O7", "space_group": "C2/c", "property": "electric field gradients and quadrupole couplings", "method": {"name": "r²SCAN", "program": "dft", "known_error": "In our tests on 74 crystals, 83 quadrupole couplings of various elements lay typically 10% from the measured ones, and within 25% four times in five, though small ones can be far off."}, "notes": ["The gradients are for atoms at rest. Vzz is the tensor's principal value of largest size. A coupling is the size of eQVzz/h, for the isotope's tabulated quadrupole moment Q (Stone, IAEA, INDC(NDS)-0833, 2021). A site's number counts its element's sites in the structure's order.", "Spin–orbit coupling is left out, which can move the gradients at and beside Pb. In our tests it moved some heavy elements' by next to nothing, and Bi's in Bi₂Se₃ by over half.", "We haven't compared a gradient at Pb with measurement, so the known error doesn't cover it.", "The remaining notes are on the crystal's structure and ground state.", "The gap in r²SCAN is typically 20 to 30% too narrow, by our tests.", "With spin–orbit coupling a gap in r²SCAN is usually too narrow, so it needn't be nearer the real one than the gap without."], "caution": "Some of these results are doubtful; see the notes after them.", "values": {"sites": {"Rb": {"Vzz_1e21_V_per_m2": 2.58, "asymmetry": 0.97, "isotope": "87Rb", "quadrupole_coupling_size_MHz": 8.33, "highest_NQR_line_MHz": 4.78}, "Pb": {"Vzz_1e21_V_per_m2": 9.59, "asymmetry": 0.32}, "As": {"Vzz_1e21_V_per_m2": 14.6, "asymmetry": 0.14, "Vzz_axis": "towards a neighbouring O", "isotope": "75As", "quadrupole_coupling_size_MHz": 109, "highest_NQR_line_MHz": 54.9}, "O1": {"Vzz_1e21_V_per_m2": 12.2, "asymmetry": 0.78, "isotope": "17O", "quadrupole_coupling_size_MHz": 7.56, "highest_NQR_line_MHz": 2.07}, "O2": {"Vzz_1e21_V_per_m2": 13.3, "asymmetry": 0.2, "isotope": "17O", "quadrupole_coupling_size_MHz": 8.26, "highest_NQR_line_MHz": 2.46}, "O3": {"Vzz_1e21_V_per_m2": 14.0, "asymmetry": 0.16, "isotope": "17O", "quadrupole_coupling_size_MHz": 8.67, "highest_NQR_line_MHz": 2.59}, "O4": {"Vzz_1e21_V_per_m2": 13.2, "asymmetry": 0.13, "isotope": "17O", "quadrupole_coupling_size_MHz": 8.16, "highest_NQR_line_MHz": 2.44}}}, "structure": {"cell": {"a": 10.644, "b": 6.047, "c": 13.828, "beta": 107.34}, "sites": [["Rb", "8f", 0.1499, 0.2092, 0.6702], ["Pb", "4c", 0.25, 0.25, 0], ["As", "8f", 0.0262, 0.2817, 0.3679], ["O", "4e", 0, 0.1372, 0.25], ["O", "8f", 0.1059, 0.484, 0.8589], ["O", "8f", 0.1115, 0.0971, 0.4508], ["O", "8f", 0.1274, 0.3258, 0.1268]], "relaxed_in": "r²SCAN", "starting_structure": "a guess, made by putting other elements into another crystal's structure, and relaxing or resizing it with learned potentials"}, "ground_state": {"method": "r²SCAN", "program": "dft", "energy_above_hull_meV_per_atom": 0, "magnetic_order": "none"}, "notes_on_the_results": {"notes": ["Among the atoms of As, Vzz lies along 2 different directions.", "By Löwdin's projections, As's p orbital along the axis of Vzz holds 0.69 electrons, and the two across it 0.68 each on average. These counts move charge from anions to cations, so they compare only between sites with like neighbours, and to about 0.03 electron. In our tests an imbalance of under 0.2 electron followed the gradient poorly.", "Where the asymmetry is near 1, Vzz's sign and axis say little."]}, "run_times": {"this_property": ["r²SCAN single point with electric field gradients (24 atoms, 100 k-points): 14 s on 16 vCPUs (Intel Xeon).", "r²SCAN single point (24 atoms, 100 k-points): 21 s on 16 vCPUs (Intel Xeon).", "Together these used 9.3 vCPU-minutes."]}}